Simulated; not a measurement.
{"formula": "La2HfRh3As4", "space_group": "P-4m2", "property": "electric field gradients and quadrupole couplings", "method": {"name": "r²SCAN", "program": "dft", "known_error": "In our tests on 74 crystals, 83 quadrupole couplings of various elements lay typically 10% from the measured ones, and within 25% four times in five, though small ones can be far off."}, "notes": ["The gradients are for atoms at rest. Vzz is the tensor's principal value of largest size. A coupling is the size of eQVzz/h, for the isotope's tabulated quadrupole moment Q (Stone, IAEA, INDC(NDS)-0833, 2021). A site's number counts its element's sites in the structure's order.", "Spin–orbit coupling is left out, which can move the gradients at and beside Hf. In our tests it moved some heavy elements' by next to nothing, and Bi's in Bi₂Se₃ by over half."], "caution": "Some of these results are doubtful; see the notes after them.", "structure": {"cell": {"a": 4.34, "c": 10.442}, "sites": [["La", "2g", 0, 0.5, 0.2725], ["Hf", "1a", 0, 0, 0], ["Rh", "1b", 0.5, 0.5, 0], ["Rh", "2g", 0, 0.5, 0.6091], ["As", "1c", 0.5, 0.5, 0.5], ["As", "1d", 0, 0, 0.5], ["As", "2g", 0, 0.5, 0.8517]], "relaxed_in": "r²SCAN", "starting_structure": "a calculated one from the Alexandria database"}, "values": {"sites": {"La": {"Vzz_1e21_V_per_m2": -0.57, "asymmetry": 0.54, "isotope": "139La", "quadrupole_coupling_size_MHz": 2.83, "highest_NQR_line_MHz": 0.589}, "Hf": {"Vzz_1e21_V_per_m2": 9.15, "asymmetry": 0.0, "isotope": "177Hf", "quadrupole_coupling_size_MHz": 745, "highest_NQR_line_MHz": 160}, "Rh1": {"Vzz_1e21_V_per_m2": 3.46, "asymmetry": 0.0}, "Rh2": {"Vzz_1e21_V_per_m2": -3.44, "asymmetry": 0.48}, "As1": {"Vzz_1e21_V_per_m2": -8.66, "asymmetry": 0.0, "Vzz_axis": "along c", "isotope": "75As", "quadrupole_coupling_size_MHz": 65.2, "highest_NQR_line_MHz": 32.6}, "As2": {"Vzz_1e21_V_per_m2": -9.77, "asymmetry": 0.0, "Vzz_axis": "along c", "isotope": "75As", "quadrupole_coupling_size_MHz": 73.5, "highest_NQR_line_MHz": 36.7}, "As3": {"Vzz_1e21_V_per_m2": -7.8, "asymmetry": 0.68, "Vzz_axis": "at right angles to c", "isotope": "75As", "quadrupole_coupling_size_MHz": 58.7, "highest_NQR_line_MHz": 31.5}}}, "ground_state": {"method": "r²SCAN", "program": "dft", "energy_above_hull_meV_per_atom": 121, "magnetic_order": "none"}, "notes_on_the_results": {"notes": ["By Löwdin's projections, As1's p orbital along the axis of Vzz holds 1.27 electrons, and the two across it 1.11 each on average; As2's p orbital along the axis of Vzz holds 1.27 electrons, and the two across it 1.10 each on average; As3's p orbital along the axis of Vzz holds 1.30 electrons, and the two across it 1.24 each on average. These counts move charge from anions to cations, so they compare only between sites with like neighbours, and to about 0.03 electron. In our tests an imbalance of under 0.2 electron followed the gradient poorly.", "At La, Hf, Rh1 and Rh2, a coarser mesh of k-points may change the gradient by up to a quarter, or by 0.04 × 10²¹ V/m² where it is small."]}, "run_times": {"this_property": ["r²SCAN single point with electric field gradients, 2 runs (10 atoms): 25 s (968 k-points) and 54 s (1,960 k-points) on 16 vCPUs (Intel Xeon).", "r²SCAN single point (10 atoms, 432 k-points): 69 s on 4 vCPUs (Intel Xeon).", "Together these used 26 vCPU-minutes."]}}